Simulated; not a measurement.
{"formula": "C4H4O2N2", "space_group": "P-1", "property": "effective masses", "method": {"name": "r²SCAN+rVV10 without spin–orbit coupling or phonons, as the bare bands' conductivity masses, averaged over each edge's carriers at 300 K", "program": "The DFT code and BoltzTraP2 26.3.1"}, "notes": ["A carrier's mass is the harmonic mean over directions.", "The distance to the next band is the least at one k-point, among the states within 0.1 eV of the edge.", "Coordinates of k are in the reciprocal axes of the conventional cell.", "The remaining notes are on the crystal's structure and ground state.", "In a crystal of molecules, the gap in r²SCAN+rVV10 was typically 35 to 45% narrower than by G₀W₀ in our tests."], "values": {"electron_mass_mₑ": 3.8, "electron_masses_by_direction_mₑ": {"at 5° from b": 2.1, "at 9° from the normal to the ab plane": 4.5, "at 16° from the normal to the bc plane": 11}, "electron_density_of_states_mass_mₑ": 4.4, "effective_density_of_conduction_states_at_300_K_per_cm3": 2.3e+20, "conduction_bottom_at": "zone-boundary point k = (0.5, 0.5, 0.5)", "distance_to_the_next_conduction_band_eV": 0.44, "hole_mass_mₑ": 7.5, "hole_masses_by_direction_mₑ": {"at 14° from c": 4.9, "at 3° from the normal to the ac plane": 6.2, "at 19° from the normal to the bc plane": 27}, "hole_density_of_states_mass_mₑ": 12, "effective_density_of_valence_states_at_300_K_per_cm3": 9.8e+20, "valence_top_at": "zone-boundary point k = (0.5, 0, 0)", "distance_to_the_next_valence_band_eV": 0.15}, "structure": {"cell": {"a": 5.61, "b": 5.75, "c": 7.016, "alpha": 82.26, "beta": 81.29, "gamma": 73.69}, "sites": [["C", "2i", 0.1032, 0.1553, 0.1499], ["C", "2i", 0.1396, 0.7495, 0.3068], ["C", "2i", 0.1552, 0.7885, 0.7764], ["C", "2i", 0.248, 0.9272, 0.1906], ["H", "2i", 0.1768, 0.2969, 0.0644], ["H", "2i", 0.1892, 0.2909, 0.5417], ["H", "2i", 0.4463, 0.8739, 0.1421], ["H", "2i", 0.4714, 0.5399, 0.7458], ["O", "2i", 0.2583, 0.5324, 0.354], ["O", "2i", 0.2955, 0.5648, 0.8187], ["N", "2i", 0.1075, 0.171, 0.6317], ["N", "2i", 0.2588, 0.9468, 0.6689]], "relaxed_in": "r²SCAN+rVV10", "starting_structure": "a measured one from the Crystallography Open Database"}, "ground_state": {"method": "r²SCAN+rVV10", "program": "dft", "energy_above_hull_meV_per_atom": 251, "magnetic_order": "none"}, "notes_on_the_results": {"notes": ["The remaining notes are on the crystal's structure and ground state.", "Its volume ends 7% smaller than in the measured structure from which it began. The calculation leaves out thermal and zero-point expansion.", "Another structure of this formula, a measured one (COD 2233232) in space group Pna2_1, made of separate C₄H₄O₂N₂ molecules whose atoms are bonded differently, lies 103 meV per atom below the crystal."], "on_the_method": {"known_error": "We have no test on crystals of molecules or on bands as narrow as its electrons' and holes', whose masses depend strongly on the functional, and whose real carriers often hop as small polarons."}}, "run_times": {"this_property": ["r²SCAN+rVV10 single point with band energies, 4 runs (24 atoms, 48 k-points): from 6 s (bands at 136 k-points) to 20 s (bands at 299 k-points) on 16 vCPUs, summing to 61 s.", "BoltzTraP2, band interpolation and Boltzmann transport (24 atoms, 3 bands, 395 irreducible k-points): 5 s on 4 vCPUs (Intel Xeon).", "Together these used 17 vCPU-minutes."]}}